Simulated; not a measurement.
{"formula": "Ag2BeGeO4", "space_group": "I-4", "property": "relaxed structure and formation energy", "method": {"name": "r²SCAN", "program": "dft", "known_error": "On oxides and halides in our tests, it missed measured formation enthalpies by 0.07 eV per atom and volumes by 1% on average. Its competing phases and elements may have used any of our builds. Put on one zero, their energies agreed within 0.13 meV per atom in nine of ten, but about one magnetic run in fifty ended in another state."}, "notes": ["A learned potential took the relaxation's first steps, and DFT finished it. No distortion of lower symmetry was looked for, except any that an order of spins or orbitals brings, so the crystal may be unstable against one.", "The hull is built from a list of measured and predicted phases of these elements, in the same method. Most of those were relaxed by a learned potential and then loosely by DFT, which in a few left the potential's cell as it was.", "In our tests the cohesive energies of 22 transition metals missed by 0.4 eV per atom on average, and a compound carries its elements' errors in proportion.", "A label such as Ag1 counts that element's sites, in the structure's order.", "The formation energy is relative to fcc Ag, hcp Be, diamond Ge and O₂ molecules.", "Our list of phases has no other structure of this formula, so none was compared.", "r²SCAN puts Cu's and Ag's filled d levels too high, so such a compound's gap is typically 0.8 to 1.5 eV too narrow, and can close."], "values": {"formation_energy_eV_per_atom": -1.475, "energy_above_hull_meV_per_atom": 19, "cohesive_energy_eV_per_atom": 4.57, "band_gap_eV": 1.04, "gap_is_direct": false, "least_direct_gap_eV": 1.32, "density_g_per_cm3": 6.37, "volume_Å3_per_atom": 11.77, "magnetic_order": "none", "dimensions_of_bonding": 3, "is_polar": false, "nearest_neighbours_Å": {"Be–O": 1.64, "Ge–O": 1.76, "Ag–O": 2.39}, "neighbours": {"Ag1": "4 O at 2.40 Å, 4 Ag at 3.13 Å and 4 Ge at 3.13 Å", "Ag2": "4 O at 2.39 Å, 4 Ag at 3.13 Å and 4 Be at 3.13 Å", "Be": "4 O at 1.64 Å [BeO₄ tetrahedron]", "Ge": "4 O at 1.76 Å [GeO₄ tetrahedron]", "O": "1 Be at 1.64 Å, 1 Ge at 1.76 Å and 2 Ag at 2.39 and 2.40 Å"}, "shortest_distances_of_other_pairs_Å": {"Be–Ge": 3.13}, "lowest_mixture_of_other_formulas": [{"formula": "Ag4GeO4", "space_group": "P4_2/n", "share_of_atoms": 0.562, "formation_energy_eV_per_atom": -0.717, "structure_is_by_analogy": true}, {"formula": "Be2GeO4", "space_group": "R-3", "share_of_atoms": 0.438, "formation_energy_eV_per_atom": -2.494, "structure_is_from": "the Materials Project"}], "energy_above_that_mixture_meV_per_atom": 19}, "structure": {"cell": {"a": 4.955, "c": 7.67}, "sites": [["Ag", "2a", 0, 0, 0], ["Ag", "2c", 0, 0.5, 0.25], ["Be", "2b", 0, 0, 0.5], ["Ge", "2d", 0, 0.5, 0.75], ["O", "8g", 0.134, 0.2408, 0.6194]], "relaxed_in": "r²SCAN", "before_relaxation": {"source": "a calculated one from the Alexandria database", "space_group": "I-4", "cell": {"a": 5.002, "c": 7.817}, "sites": [["Ag", "2a", 0, 0, 0], ["Ag", "2c", 0, 0.5, 0.25], ["Be", "2b", 0, 0, 0.5], ["Ge", "2d", 0, 0.5, 0.75], ["O", "8g", 0.1334, 0.2399, 0.6194]]}}, "notes_on_the_results": {"notes": ["Through its 4 O, each Ag shares corners with 4 Ag (Ag–O–Ag 82°), 4 Be and 4 Ge. Through its 4 O, Be shares corners with 8 Ag and 4 Ge. Through its 4 O, Ge shares corners with 8 Ag and 4 Be.", "The Ag₄GeO₄ in the mixture lies 17 meV per atom below a measured form, which is in space group P-1 (COD 8103406).", "No lower state came from starting with parallel or opposed spins.", "The band gap is indirect, from the zone-boundary point k = (0.5, 0, 0.5) to Γ. The least direct gap lies at Γ. Here k is in the reciprocal axes of the conventional cell."]}, "run_times": {"relaxation_and_ground_state": ["The learned potential PET-MAD, first guess at the structure, which DFT may not use (8 atoms): 12 s on 4 vCPUs (AMD EPYC).", "r²SCAN single point, 4 runs (8 atoms): from 3 s (4×4×4 k-mesh, light settings) to 10 s (4×4×4 k-mesh, spin-polarised, light settings) on 4 vCPUs, summing to 27 s.", "r²SCAN relaxation (8 atoms, 5×5×5 k-mesh, 6 steps): 9 s on 4 vCPUs (Intel Xeon 6975P-C).", "r²SCAN single point with band energies, 2 runs (8 atoms, 5×5×5 k-mesh): 4 s (bands at 11 k-points) and 13 s (bands at 88 k-points) on 4 vCPUs.", "Together these used 4.3 vCPU-minutes."]}}